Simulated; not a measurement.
{"formula": "AuAsSe", "space_group": "Pca2_1", "property": "band gap", "method": {"name": "HSE06, without phonons or spin–orbit coupling, but for the values that name the coupling", "program": "dft"}, "notes": ["HSE06's band edges were sought on its k-mesh, at points where the ground state's bands lie at or near their edges, and where its own levels pointed to a narrower gap. So a place that symmetry doesn't fix is usually taken from those bands, and is only rough.", "The change that spin–orbit coupling makes to the gap is from HSE06 made self-consistent with it.", "Coordinates of k are in the reciprocal axes of the conventional cell.", "The remaining notes are on the crystal's structure and ground state.", "The crystal lies 16 meV per atom above another structure of this formula, one from our own calculations in space group Pbca."], "values": {"band_gap_eV": 0.72, "gap_type": "indirect", "valence_top_at": "near k = (0, 0, 0.3)", "conduction_bottom_at": "near k = (0, 0.5, 0.31)", "least_direct_gap_eV": 1.03, "least_direct_gap_at": "near k = (0, 0.39, 0.29)", "band_gap_with_spin_orbit_eV": 0.72, "least_direct_gap_with_spin_orbit_eV": 0.96}, "structure": {"cell": {"a": 8.079, "b": 5.978, "c": 5.791}, "sites": [["Au", "4a", 0.0025, 0.2413, 0], ["As", "4a", 0.1003, 0.1348, 0.3932], ["Se", "4a", 0.0964, 0.6386, 0.1003]], "relaxed_in": "r²SCAN+rVV10", "starting_structure": "a calculated one from the Open Quantum Materials Database"}, "ground_state": {"method": "r²SCAN+rVV10", "program": "dft", "energy_above_hull_meV_per_atom": 16, "band_gap_eV": 0.44, "band_gap_with_spin_orbit_eV": 0.44, "magnetic_order": "none"}, "notes_on_the_results": {"on_the_method": {"known_error": "In our tests on 27 semiconductors to which it gave under 1 eV, HSE06 missed the measured gap by 0.2 eV on average."}}, "run_times": {"this_property": ["HSE06 single point with band energies, 2 runs (12 atoms): 46 s (18 k-points, bands at 4 k-points) and 1.8 min (64 k-points, bands at 6 k-points) on 16 vCPUs (AMD EPYC).", "HSE06+SOC single point with band energies (12 atoms, 18 k-points, bands at 4 k-points): 3.0 min on 32 vCPUs (AMD EPYC).", "Together these used 2.3 vCPU-hours."]}}